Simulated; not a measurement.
{"formula": "NiPt2Te6", "space_group": "C2/m", "property": "optical response and colour of a metal", "method": {"name": "r²SCAN+rVV10", "program": "dft", "known_error": "In our tests on 21 metals, its reflectance near 633 nm missed the measured one by 4 percentage points in the median, but by 19 to 28 in copper, TiN and AuAl₂, and in an earlier test by 38 in VN."}, "notes": ["The spectrum is that of independent particles, without local fields or spin–orbit coupling. The free electrons' damping isn't calculated, but taken as 0.1 eV. The transitions between bands are smeared by 0.1 eV, and their lifetimes, which would smooth peaks and dips, are left out.", "A reflectance is a flat surface's at normal incidence, and the colour is that of its mirror reflection in daylight. They and ε are means over polarisations. The film is free-standing and has that mean ε, and the sunlight is AM1.5G. The sphere is far smaller than the wavelength, and a value for a range is a mean over photon energy.", "Local fields would change ε most for light polarised perpendicular to its layers.", "The lowest plasmon is taken as the first energy at which ε₁ rises through zero with an ε₂ under 2, or under 5 if that zero is sharp. The strongest peak of energy loss can lie far higher. Over 8 eV ε₁ often grazes zero, so the plasmon can be many eV wide, and another zero could have counted. Its energy hasn't been tested against measurement."], "values": {"unscreened_plasma_energy_of_free_electrons_eV": 2.88, "least_unscreened_plasma_energy_over_polarisations_eV": 2.6, "polarisation_of_plasmon_and_onset": "in the direction in which the crystal conducts best", "lowest_plasmon_eV": 18.17, "interband_onset_eV": null, "reflectance_percent": {"450 nm": 50, "550 nm": 51, "633 nm": 51, "650 nm": 51}, "permittivity_at_633_nm": {"ε1": 5.1, "ε2": 22}, "interband_ε2": {"0.5 eV": 21, "0.75 eV": 20, "1 eV": 21, "1.25 eV": 21, "1.5 eV": 21, "2 eV": 22, "3 eV": 10, "5 eV": 9.6}, "colour_CIELAB": {"L*": 77, "a*": 0, "b*": 1, "C*": 1}, "sunlight_absorbed_by_an_opaque_piece_percent": 50, "daylight_through_a_10_nm_film_percent": 24, "width_of_hyperbolic_range_eV": 0.0, "absorption_of_a_small_sphere_in_water_um2_per_um3": {"400 to 700 nm": 17, "700 to 1350 nm": 5.2}, "mean_interband_ε2_from_800_to_2500_nm": 21}, "structure": {"cell": {"a": 11.97, "b": 3.912, "c": 10.789, "beta": 112.31}, "sites": [["Ni", "2a", 0, 0, 0], ["Pt", "4i", 0.3364, 0, 0.6692], ["Te", "4i", 0.0001, 0, 0.7604], ["Te", "4i", 0.3285, 0, 0.4168], ["Te", "4i", 0.3484, 0, 0.9218]], "relaxed_in": "r²SCAN+rVV10", "starting_structure": "a calculated one from the Alexandria database"}, "ground_state": {"method": "r²SCAN+rVV10", "program": "dft", "energy_above_hull_meV_per_atom": 35, "magnetic_order": "none"}, "notes_on_the_results": {"notes": ["The free electrons' plasma energy is 2.88 eV (3.1 along b, 2.9 at 22° from a and 2.6 at 44° from c). The plasmon is given for light polarised in the direction in which the crystal conducts best. That polarisation's ε₁ first rises through zero at 0.54 eV, but with an ε₂ of 24 that is too damped to count as a plasmon. The lowest zero that is sharp, or has little loss, is the plasmon at 18.17 eV.", "Up to 8 eV, the mean ε₂ of the transitions between bands has a local peak of 9.6 at 5.1 eV. For light polarised in the direction in which the crystal conducts best, the ε₂ of the transitions between bands is already over 1 at 0.3 eV, the lowest energy that is looked at, so no onset is given. A clear window, in which it stays under 1 just above the plasmon, is looked for only where the plasmon lies under 5 eV.", "At 633 nm, depending on the polarisation, the reflectance runs from 47 to 55%, a contrast of 8 points.", "Between 0.5 and 5 eV, a small sphere of it in water absorbs with its most prominent peak at 3.72 eV, where its cross-section for each volume is 47 μm² per μm³ and ε is −1.6 + 6.2i for the polarisation that absorbs most. The sphere's plasmon needs ε₁ near −3.5 and a small ε₂.", "From 2.15 eV to 4.07 eV, ε₁ is negative for one polarisation and positive for another, and that is the widest of several such stretches. But to count as hyperbolic it has to be larger in size than ε₂ in both, and no such range is 0.05 eV wide. Within that stretch it comes nearest at 3.67 eV, where ε is −2.0 + 6.5i at 46° from c and 1.9 + 6.4i at 24° from a.", "The remaining notes are on the crystal's structure and ground state.", "Spin–orbit coupling takes the ground state's density of states at the Fermi level from 0.32 to 0.39 per eV per atom."]}, "run_times": {"this_property": ["r²SCAN+rVV10 single point with independent-particle optics (9 atoms, 288 k-points, 144-point k-mesh for the optics, 156 bands, k·p interpolation between the k-points): 46 s on 16 vCPUs (AMD EPYC)."]}}